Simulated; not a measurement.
{"formula": "TiV2Cr", "space_group": "P4/mmm", "property": "relaxed structure and formation energy", "method": {"name": "r²SCAN", "program": "dft", "known_error": "On magnetic metals in our tests, it missed measured formation enthalpies by 0.08 eV per atom and volumes by 2% on average. Its competing phases and elements may have used any of our builds. Put on one zero, their energies agreed within 0.13 meV per atom in nine of ten, but about one magnetic run in fifty ended in another state."}, "notes": ["A learned potential took the relaxation's first steps, and DFT finished it. No distortion of lower symmetry was looked for, except any that an order of spins or orbitals brings, so the crystal may be unstable against one.", "The hull is built from a list of measured and predicted phases of these elements, in the same method. Most of those were relaxed by a learned potential and then loosely by DFT, which in a few left the potential's cell as it was.", "In our tests the cohesive energies of 22 transition metals missed by 0.4 eV per atom on average, and a compound carries its elements' errors in proportion.", "The states at the Fermi level are averaged over about 0.1 eV.", "The formation energy is relative to ω-Ti (lower in r²SCAN than its usual form), bcc V and antiferromagnetic bcc Cr.", "Our list of phases has no other structure of this formula, so none was compared.", "r²SCAN puts the magnetic metals Cr, Fe and Co too low in energy beside many of their compounds, so one that has been made can seem unstable, most of all where that element is among its competing phases. In our tests, the formation energies of CoSb, Co₂P, Zr₂Co, HfCo₂, FeGe, FeSi and Cr₃Si lay about 0.1 to 0.2 eV per atom above measured ones, but those of Pt's alloys with Cr or Fe (CrPt₃, FePt, FePt₃ and Fe₃Pt) lay about as far below.", "r²SCAN can give a metal moments that are too large, or that the real one lacks, and can choose the wrong order."], "values": {"formation_energy_eV_per_atom": 0.07, "energy_above_hull_meV_per_atom": 82, "cohesive_energy_eV_per_atom": 4.31, "band_gap_eV": 0.0, "states_at_fermi_level_per_eV_per_atom": 1.18, "unenhanced_sommerfeld_coefficient_mJ_per_K2_per_mol_of_atoms": 2.77, "density_g_per_cm3": 5.88, "volume_Å3_per_atom": 14.23, "magnetic_order": "ferrimagnetic", "kind_of_order_is_decided_in_this_method": true, "net_moment_μB_per_formula_unit": 1.69, "dimensions_of_bonding": 3, "is_polar": false, "nearest_neighbours_Å": {"V–Cr": 2.56, "Ti–V": 2.73}, "neighbours": {"Ti": "8 V at 2.73 Å, 4 Ti at 3.02 Å and 2 Cr at 3.12 Å", "V": "4 Cr at 2.56 Å, 4 Ti at 2.73 Å and 5 V (1 at 2.83 and 4 at 3.02 Å)", "Cr": "8 V at 2.56 Å, 4 Cr at 3.02 Å and 2 Ti at 3.12 Å"}, "lowest_mixture_of_other_formulas": [{"formula": "TiV2", "space_group": "I4/mmm", "share_of_atoms": 0.75, "formation_energy_eV_per_atom": -0.016, "structure_is_from": "Alexandria"}, {"formula": "Cr", "share_of_atoms": 0.25}], "energy_above_that_mixture_meV_per_atom": 82}, "structure": {"cell": {"a": 3.021, "c": 6.238}, "sites": [["Ti", "1a", 0, 0, 0], ["V", "2h", 0.5, 0.5, 0.2733], ["Cr", "1b", 0, 0, 0.5]], "relaxed_in": "r²SCAN", "before_relaxation": {"source": "a calculated one from the Alexandria database", "space_group": "P4/mmm", "cell": {"a": 2.957, "c": 6.315}, "sites": [["Ti", "1a", 0, 0, 0], ["V", "2h", 0.5, 0.5, 0.278], ["Cr", "1b", 0, 0, 0.5]]}}, "run_times": {"relaxation_and_ground_state": ["The learned potential PET-OMat, first guess at the structure, which DFT may not use (4 atoms): 9 s on 4 vCPUs (AMD EPYC).", "r²SCAN single point, 16 runs (spin-polarised): from 25 s (4 atoms, 192 k-points) to 2.3 min (8 atoms, 288 k-points, light settings) on 4 vCPUs (Intel Xeon), summing to 15 min.", "r²SCAN relaxation, 4 runs (4 atoms): from 14 s (648 k-points, 5 steps) to 42 s (648 k-points, spin-polarised, 10 steps) on 4 vCPUs (Intel Xeon), summing to 1.7 min.", "r²SCAN relaxation, 3 runs (4 atoms, 6 steps): from 16 s to 35 s (both of those: 3,584 k-points, spin-polarised) on 16 vCPUs (Intel Xeon), summing to 70 s.", "r²SCAN single point, 13 runs (light settings): from 6 s (4 atoms, 576 k-points) to 60 s (8 atoms, 288 k-points, spin-polarised) on 4 vCPUs (Intel Xeon), summing to 5.8 min.", "r²SCAN single point with band energies (4 atoms, 3,584 k-points, bands at 325 k-points, spin-polarised): 20 s on 16 vCPUs (Intel Xeon).", "Together these used 1.9 vCPU-hours."]}}